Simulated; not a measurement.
{"series": "on several surfaces: HfCl₄ dissociates at its bond to Cl", "what_changes": "the surface", "about": "These values are gathered from the members' own records, and the series may have further members that aren't given here. A pair of members is compared in the methods that have both. The methods disagree on it if two put it in opposite orders, each by more than any stated margin, and it's otherwise too close to tell if one is within that margin. Signs are counted likewise. A percentage is null where the mean size is within the margin. Agreement between methods doesn't show that they're right.", "quantities": [{"quantity": "the barrier from the lowest earlier minimum on the surface to the saddle, in eV"}, {"quantity": "the largest rise on the whole way from the reactants to the products, any desorption included, in eV"}, {"quantity": "the saddle's energy from the gas, in eV"}, {"quantity": "the adsorption energy, in eV", "methods_and_checks": ["Plane-wave PAW DFT on slabs in VASP 6.6.1, with no zero-point terms. A learned potential proposed the structures, r²SCAN+rVV10 converged them, and any other method is a single point on those. This sort of step missed our check against measurements. Against 2 measured activation energies of water's and methanol's sticking on Si(001), with zero-point terms added, r²SCAN+rVV10 was off by 0.45 eV on average (123% of their mean size), and too low in each. On the same structures the error was 0.27 eV (74%) in HSE06-D3(BJ), 0.33 eV (92%) in rev-vdW-DF2, 0.15 eV (40%) in RPBE. An apparent activation energy of sticking is only a rough measure of the saddle's energy from the gas. No precursor was checked. These checks, and any counts of repeated searches, are from calculations in our DFT code, another code. On our DFT code's structures for 81 cases, VASP's barriers and energies differed from that code's by a mean 0.016 eV in r²SCAN+rVV10 (1.4% of their mean size), by 0.009 eV or less in HSE06-D3(BJ) and RPBE (under 1%), and by 0.031 eV in rev-vdW-DF2 (3%). In the 38 quickest of 64 cases that were repeated whole, r²SCAN+rVV10's values differed by a median 0.013 eV (1%). But three of those searches ended with another path or site, and had values up to fourfold, or 1.5 eV, apart. RPBE has no dispersion term, so can put a state that dispersion binds, as it does a large adsorbed molecule, far too high. The methods' agreement is therefore also counted without it."], "members": [{"member": "a free monolayer of h-BN", "note": "Its own record lists a doubt.", "r²SCAN+rVV10": -0.41, "HSE06-D3(BJ)": -0.52, "rev-vdW-DF2": -0.4, "RPBE": 0.26}, {"member": "bare amorphous Al₂O₃", "note": "It lies at whichever site of one amorphous patch its own search chose, so a difference from another member can be that of their sites.", "r²SCAN+rVV10": -3.14, "HSE06-D3(BJ)": -3.25, "rev-vdW-DF2": -2.85, "RPBE": -1.56}, {"member": "bare amorphous HfO₂", "note": "Its own record lists a doubt. In its adsorbed state a bond of the surface's own has already changed. A deeper minimum, in which a bond had already parted, isn't counted. It lies at whichever site of one amorphous patch its own search chose, so a difference from another member can be that of their sites.", "r²SCAN+rVV10": -3.46, "HSE06-D3(BJ)": -3.67, "rev-vdW-DF2": -3.01, "RPBE": -1.51}, {"member": "bare amorphous InGaZnO₄", "note": "It lies at whichever site of one amorphous patch its own search chose, so a difference from another member can be that of their sites.", "r²SCAN+rVV10": -3.87, "HSE06-D3(BJ)": -3.88, "rev-vdW-DF2": -3.27, "RPBE": -1.56}], "agreement": {"margin": 0.03, "all methods but RPBE": {"on_each_member's_sign": {"agree": 4, "disagree": 0}, "on_each_pair's_order": {"agree": 6, "disagree": 0}}, "all methods": {"on_each_member's_sign": {"agree": 3, "disagree": 1}, "on_each_pair's_order": {"agree": 4, "disagree": 1, "too_close_to_tell": 1}}, "HSE06-D3(BJ) against r²SCAN+rVV10": {"on_each_member's_sign": {"agree": 4, "disagree": 0}, "on_each_pair's_order": {"agree": 6, "disagree": 0}, "mean_difference": -0.11, "mean_absolute_difference_as_percent_of_the_mean_size": 4.0, "mean_absolute_difference_in_changes_between_members_as_percent_of_their_mean_size": 5.6}, "rev-vdW-DF2 against r²SCAN+rVV10": {"on_each_member's_sign": {"agree": 4, "disagree": 0}, "on_each_pair's_order": {"agree": 6, "disagree": 0}, "mean_difference": 0.338, "mean_absolute_difference_as_percent_of_the_mean_size": 12.4, "mean_absolute_difference_in_changes_between_members_as_percent_of_their_mean_size": 18.0}, "RPBE against r²SCAN+rVV10": {"on_each_member's_sign": {"agree": 3, "disagree": 1}, "on_each_pair's_order": {"agree": 4, "disagree": 1, "too_close_to_tell": 1}, "mean_difference": 1.63, "mean_absolute_difference_as_percent_of_the_mean_size": 59.8, "mean_absolute_difference_in_changes_between_members_as_percent_of_their_mean_size": 49.4}}}, {"quantity": "the reaction energy, in eV", "methods_and_checks": ["Plane-wave PAW DFT on slabs in VASP 6.6.1, with no zero-point terms. A learned potential proposed the structures, r²SCAN+rVV10 converged them, and any other method is a single point on those. This sort of step missed our check against measurements. Against 2 measured activation energies of water's and methanol's sticking on Si(001), with zero-point terms added, r²SCAN+rVV10 was off by 0.45 eV on average (123% of their mean size), and too low in each. On the same structures the error was 0.27 eV (74%) in HSE06-D3(BJ), 0.33 eV (92%) in rev-vdW-DF2, 0.15 eV (40%) in RPBE. An apparent activation energy of sticking is only a rough measure of the saddle's energy from the gas. No precursor was checked. These checks, and any counts of repeated searches, are from calculations in our DFT code, another code. On our DFT code's structures for 81 cases, VASP's barriers and energies differed from that code's by a mean 0.016 eV in r²SCAN+rVV10 (1.4% of their mean size), by 0.009 eV or less in HSE06-D3(BJ) and RPBE (under 1%), and by 0.031 eV in rev-vdW-DF2 (3%). In the 38 quickest of 64 cases that were repeated whole, r²SCAN+rVV10's values differed by a median 0.013 eV (1%). But three of those searches ended with another path or site, and had values up to fourfold, or 1.5 eV, apart. RPBE has no dispersion term, so can put a state that dispersion binds, as it does a large adsorbed molecule, far too high. The methods' agreement is therefore also counted without it."], "members": [{"member": "a free monolayer of h-BN", "note": "Its own record lists a doubt.", "r²SCAN+rVV10": 2.13, "HSE06-D3(BJ)": 2.09, "rev-vdW-DF2": 2.0, "RPBE": 3.34}, {"member": "bare amorphous Al₂O₃", "note": "It lies at whichever site of one amorphous patch its own search chose, so a difference from another member can be that of their sites.", "r²SCAN+rVV10": -3.3, "HSE06-D3(BJ)": -3.44, "rev-vdW-DF2": -2.99, "RPBE": -1.65}, {"member": "bare amorphous HfO₂", "note": "Its own record lists a doubt. A deeper minimum, in which a bond had already parted, isn't counted. It lies at whichever site of one amorphous patch its own search chose, so a difference from another member can be that of their sites.", "r²SCAN+rVV10": -3.8, "HSE06-D3(BJ)": -4.07, "rev-vdW-DF2": -3.26, "RPBE": -1.34}, {"member": "bare amorphous InGaZnO₄", "note": "It lies at whichever site of one amorphous patch its own search chose, so a difference from another member can be that of their sites.", "r²SCAN+rVV10": -4.15, "HSE06-D3(BJ)": -4.32, "rev-vdW-DF2": -3.59, "RPBE": -2.23}], "agreement": {"margin": 0.03, "all methods but RPBE": {"on_each_member's_sign": {"agree": 4, "disagree": 0}, "on_each_pair's_order": {"agree": 6, "disagree": 0}}, "all methods": {"on_each_member's_sign": {"agree": 4, "disagree": 0}, "on_each_pair's_order": {"agree": 5, "disagree": 1}}, "HSE06-D3(BJ) against r²SCAN+rVV10": {"on_each_member's_sign": {"agree": 4, "disagree": 0}, "on_each_pair's_order": {"agree": 6, "disagree": 0}, "mean_difference": -0.155, "mean_absolute_difference_as_percent_of_the_mean_size": 4.6, "mean_absolute_difference_in_changes_between_members_as_percent_of_their_mean_size": 3.7}, "rev-vdW-DF2 against r²SCAN+rVV10": {"on_each_member's_sign": {"agree": 4, "disagree": 0}, "on_each_pair's_order": {"agree": 6, "disagree": 0}, "mean_difference": 0.32, "mean_absolute_difference_as_percent_of_the_mean_size": 11.5, "mean_absolute_difference_in_changes_between_members_as_percent_of_their_mean_size": 11.9}, "RPBE against r²SCAN+rVV10": {"on_each_member's_sign": {"agree": 4, "disagree": 0}, "on_each_pair's_order": {"agree": 5, "disagree": 1}, "mean_difference": 1.81, "mean_absolute_difference_as_percent_of_the_mean_size": 54.1, "mean_absolute_difference_in_changes_between_members_as_percent_of_their_mean_size": 20.8}}}]}